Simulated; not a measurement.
{"formula": "Rb3Er(PO4)2", "space_group": "P-3m1", "property": "effective masses", "method": {"name": "r²SCAN without spin–orbit coupling or phonons, as the bare bands' conductivity masses, averaged over each edge's carriers at 300 K", "program": "Our DFT code and BoltzTraP2 26.3.1"}, "notes": ["A carrier's mass is the harmonic mean over directions.", "The distance to the next band is the least at one k-point, among the states within 0.1 eV of the edge.", "Real 4f levels, which are left out, can lie within the gap, and then take the place of a band edge.", "The remaining notes are on the crystal's structure and ground state.", "Er is calculated as trivalent, with its 4f electrons held in the core, so their moment and levels are left out. Its PAW file is pslibrary's, regenerated with an added f projector that was set by agreement with VASP.", "The gap in r²SCAN is usually too narrow, but the 4f levels that are left out, above all Pr's and Tb's, can really lie inside a wide gap, and make the real one narrower still."], "caution": "Some of these results are doubtful; see the notes after them.", "values": {"electron_mass_mₑ": 0.47, "electron_masses_by_direction_mₑ": {"in the ab plane": 0.46, "along c": 0.48}, "electron_density_of_states_mass_mₑ": 0.46, "effective_density_of_conduction_states_at_300_K_per_cm3": 7.8e+18, "conduction_bottom_at": "Γ", "distance_to_the_next_conduction_band_eV": 0.63, "hole_mass_mₑ": 5.4, "hole_masses_by_direction_mₑ": {"in the ab plane": 6.8, "along c": 3.8}, "hole_density_of_states_mass_mₑ": 12, "effective_density_of_valence_states_at_300_K_per_cm3": 1e+21, "valence_top_at": "A", "distance_to_the_next_valence_band_eV": 0.0}, "structure": {"cell": {"a": 5.669, "c": 8.073}, "sites": [["Rb", "1a", 0, 0, 0], ["Rb", "2d", "1/3", "2/3", 0.2485], ["Er", "1b", 0, 0, 0.5], ["P", "2d", "1/3", "2/3", 0.7241], ["O", "2d", "1/3", "2/3", 0.9116], ["O", "6i", 0.1848, 0.8152, 0.6577]], "relaxed_in": "r²SCAN", "starting_structure": "a calculated one from the Open Quantum Materials Database"}, "ground_state": {"method": "r²SCAN", "program": "our DFT code", "energy_above_hull_meV_per_atom": 0, "magnetic_order_without_4f_moments": "none"}, "notes_on_the_results": {"notes": ["Two bands meet at the valence top."], "on_the_method": {"known_error": "We have no test on bands as narrow as its holes', whose masses depend strongly on the functional, and whose real carriers often hop as small polarons."}}, "run_times": {"this_property": ["Our DFT code, r²SCAN single point with band energies (14 atoms, 48 k-points, bands at 38 k-points): 13 s on 4 vCPUs (AMD EPYC).", "Our DFT code, r²SCAN single point with band energies, 4 runs (14 atoms, 48 k-points): from 8 s (bands at 229 k-points) to 14 s (bands at 320 k-points) on 16 vCPUs (AMD EPYC), summing to 40 s.", "BoltzTraP2, band interpolation and Boltzmann transport (14 atoms, 6 bands, 429 irreducible k-points): 5 s on 4 vCPUs (AMD EPYC).", "Together these used 12 vCPU-minutes."]}}